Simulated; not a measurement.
{"material": "amorphous SiO₂/largely crystalline HfO₂ with an oxide layer of 75% Ag and 25% Ti", "family": "dipole layers between amorphous silica and largely crystalline hafnia", "design": {"dopant": "Ag", "codopant": "Ti", "share": 25}, "added_cations_1e14_per_cm2": {"Ag": 5.44, "Ti": 1.81}, "method": "Learned potentials made this structure. NEP89 quenched the two films, and PET-MAD relaxed them, and then, with every mass set to 25 u, melted the middle of the stack at 5000 K, held it at 3200 K for 4.5 ps, cooled it to 1400 K in 9 ps and then to 100 K, and relaxed it. r²SCAN at 500 eV (PAW, Γ point, dipole correction) then relaxed it for up to 12 steps, towards 0.12 eV/Å. Atoms tagged 0 stayed where the potentials put them, and those tagged 2 moved as one body. The undoped stacks' and crystalline oxides' values were calculated beforehand in the DFT code, with the same PAW files. A threshold shift is the vacuum step of a blank, which is the same stack with a layer of HfO₂, less this stack's.", "check_against_measurements": "This method missed its check: for six elements, differences between mean shifts were 0.32 V off, where 0.25 was allowed and predicting no change gives 0.44. That supports a large change's direction, and not its size. The other quantities are unchecked. No measured shift was compared for Ag. Measured with Ti alone, in other stacks: about +0.25 V for 1 nm of its oxide (Maeng et al., Applied Physics Letters 96, 082905, 2010).", "limits": "There is no silicon channel, gate metal or fixed charge, and the layer was put at the interface by hand. The potentials have no explicit long-range electrostatics. PET-MAD's energies favour large dipoles more than r²SCAN's do, so it probably exaggerates differences between layers. The slab's free faces can set its gap. The melt's height is fixed by an assumed volume for each oxide, which the added thickness mostly repeats.", "note": "This is one small glass. Its step scatters from glass to glass by 0.6 to 1.2 V, depending on the layer, so only the mean of many is a prediction. A state's shares are as the DFT code divides it among the atoms, and another division would give other shares.", "zero_of_the_shifts": "The blank only adds HfO₂ to HfO₂, which should shift nothing, yet its vacuum step lies 0.26 ± 0.05 V from that of the stack with no layer, for an unknown cause. So the zero of these shifts is unsure by about that much, and those from the blank were mostly more negative than the measured ones.", "threshold_shift_of_all_cells_V": {"mean": -0.882, "standard_error": 0.079, "cells": 122, "mean_from_the_stack_with_no_layer": -0.603}, "r2SCAN": {"vacuum_step_hafnia_less_silica_eV": -1.705, "slab_gap_eV": 2.438, "highest_filled_state_shares": {"Si": 0.02, "O": 0.39, "Hf": 0.01, "Ag": 0.58, "Ti": 0.01}, "lowest_empty_state_shares": {"Si": 0.02, "O": 0.33, "Hf": 0.03, "Ag": 0.62, "Ti": 0.01}, "threshold_shift_V": -0.6, "largest_force_left_eV_per_angstrom": 0.087, "dopants": {"Ag": {"effective_coordination_number": 2.65, "oxygen_bond_angstrom": 2.248, "share_of_its_oxygens_on_Si": 0.47, "share_of_its_oxygens_on_Hf": 0.8}, "Ti": {"effective_coordination_number": 4.18, "oxygen_bond_angstrom": 1.846, "share_of_its_oxygens_on_Si": 0.5, "share_of_its_oxygens_on_Hf": 0.5}}, "Si_O_Si_bridges": 41, "oxygens_on_one_Si": 14, "O_O_bonds": 0}, "structure_from_the_learned_potentials": {"cell_angstrom": [10.5, 10.5, 29.0], "elements": "Si O Si Si Si O O Si O O Si O O O O O Si O Si O O O O Si O Si Si O O O O Si O O O Si Si Si O O O Si Si Si Si O Si O O O O O O Si O O Si O O O O O O O O O Si O O Si O O Hf Hf O O O O Hf O Hf O O O O O O O Hf O O O O Hf Hf O O O Hf Hf O O Hf Hf O O O Hf O O O O O O O Hf Hf O Hf O O O O O O O O Hf O Hf O Hf Hf O O Hf O Hf O Hf O Hf Hf O O Ag O Ag Ag Ag O O Ag Ti Ag O Ti O O", "tags": "000101000001100001110101011000110100001110110110101011000011010011101011212221211122111211212222122122212211221122212211112211121211211221221111111111111111111", "positions_angstrom": [[4.517, 4.554, 6.374], [3.075, 4.313, 7.068], [4.161, 9.939, 6.391], [7.765, 7.664, 12.175], [8.043, 7.101, 6.457], [4.365, 0.702, 10.375], [4.951, 3.144, 5.718], [3.866, 0.668, 8.872], [1.1, 3.578, 8.734], [8.564, 9.489, 8.823], [5.426, 1.963, 6.735], [9.859, 10.04, 11.059], [10.042, 2.657, 13.297], [9.339, 2.092, 8.463], [1.422, 2.11, 6.627], [8.844, 5.83, 5.86], [1.598, 0.598, 7.208], [7.038, 6.262, 12.414], [4.838, 1.303, 11.803], [8.469, 7.708, 10.73], [9.036, 8.365, 6.519], [3.97, 5.106, 11.51], [6.899, 2.22, 7.3], [9.748, 5.399, 16.314], [2.257, 0.732, 8.686], [4.2, 6.575, 10.829], [9.416, 8.816, 10.064], [7.51, 6.721, 7.955], [4.508, 1.939, 8.089], [8.569, 0.456, 6.566], [1.016, 7.414, 12.36], [1.526, 7.904, 10.861], [5.689, 4.797, 7.481], [3.753, 4.49, 13.956], [2.621, 10.382, 6.172], [6.006, 6.187, 8.253], [9.541, 4.578, 6.576], [8.461, 1.982, 7.081], [4.718, 10.464, 12.766], [5.453, 6.255, 9.797], [2.738, 7.013, 10.233], [9.264, 9.726, 7.356], [3.279, 4.0, 12.489], [4.194, 4.899, 15.459], [1.624, 3.633, 7.181], [1.08, 1.535, 11.417], [0.828, 10.466, 11.652], [5.227, 0.574, 5.92], [6.809, 8.986, 12.175], [0.638, 4.596, 6.317], [1.66, 3.957, 12.306], [5.017, 7.252, 7.533], [1.958, 9.485, 11.014], [5.297, 8.927, 12.736], [9.304, 4.631, 8.21], [4.519, 5.859, 5.383], [5.155, 7.275, 5.906], [0.322, 10.137, 7.4], [7.406, 5.55, 19.024], [6.292, 1.977, 11.784], [6.736, 7.377, 5.522], [5.658, 4.362, 15.913], [4.384, 8.617, 5.485], [4.37, 9.854, 8.031], [0.297, 7.976, 9.764], [9.963, 3.5, 10.722], [0.426, 2.933, 11.97], [8.979, 3.137, 6.059], [4.511, 7.824, 11.824], [10.008, 3.449, 9.095], [3.815, 2.5, 12.22], [10.067, 5.992, 17.824], [3.615, 2.903, 22.096], [1.914, 7.245, 19.305], [8.858, 1.492, 21.611], [3.617, 1.53, 23.571], [1.868, 4.021, 21.794], [0.633, 0.769, 16.287], [0.116, 2.906, 22.092], [7.063, 2.706, 19.95], [6.796, 4.086, 17.694], [3.992, 6.452, 15.808], [5.364, 1.492, 21.61], [3.613, 6.79, 23.542], [1.56, 8.428, 17.816], [0.269, 0.055, 19.103], [8.66, 0.212, 17.598], [1.87, 9.277, 21.782], [5.544, 6.795, 19.428], [2.237, 5.381, 18.814], [7.116, 4.351, 23.615], [8.885, 7.972, 13.338], [3.612, 4.348, 23.617], [0.119, 8.161, 22.063], [5.364, 5.499, 23.18], [8.864, 4.018, 21.8], [8.326, 2.787, 17.721], [3.621, 9.586, 23.601], [8.868, 0.236, 23.188], [8.689, 1.542, 19.262], [5.363, 4.018, 21.805], [0.118, 4.351, 23.609], [7.118, 8.157, 22.067], [3.462, 3.903, 18.382], [0.115, 6.79, 23.534], [5.361, 6.746, 21.588], [8.791, 8.222, 17.756], [10.418, 9.513, 17.37], [5.373, 9.275, 21.785], [1.868, 6.75, 21.584], [5.037, 5.078, 18.598], [3.608, 0.253, 19.351], [7.113, 1.532, 23.572], [0.12, 9.588, 23.601], [0.117, 1.532, 23.562], [8.867, 6.901, 19.305], [3.62, 8.158, 22.064], [7.113, 6.791, 23.543], [7.095, 9.41, 17.943], [3.757, 7.756, 19.897], [10.237, 6.335, 15.075], [3.001, 9.433, 15.467], [8.86, 6.747, 21.585], [7.122, 9.587, 23.606], [5.684, 7.788, 17.709], [0.083, 7.76, 19.994], [0.27, 8.948, 15.378], [1.867, 5.499, 23.173], [6.889, 0.211, 19.423], [7.113, 2.904, 22.098], [0.014, 2.463, 19.979], [5.25, 1.394, 19.533], [8.865, 5.498, 23.175], [2.491, 1.581, 14.723], [7.176, 8.033, 19.872], [5.37, 0.236, 23.189], [1.871, 1.494, 21.609], [1.494, 2.637, 16.078], [8.868, 9.276, 21.783], [1.871, 0.236, 23.187], [5.216, 2.578, 17.895], [1.835, 1.134, 19.572], [4.588, 8.381, 15.987], [3.588, 2.768, 20.034], [3.088, 4.002, 16.336], [4.591, 1.304, 15.85], [8.152, 5.069, 16.306], [7.251, 5.504, 14.372], [6.576, 4.203, 11.817], [8.154, 2.03, 12.677], [2.021, 2.378, 17.977], [0.846, 10.11, 13.236], [8.807, 2.374, 15.452], [1.633, 10.408, 14.876], [0.097, 4.314, 19.048], [5.386, 8.361, 14.237], [0.028, 7.765, 13.954], [0.084, 4.005, 16.121], [5.803, 10.028, 16.572]]}, "structure_after_r2SCAN": {"cell_angstrom": [10.5, 10.5, 29.0], "elements": "Si O Si Si Si O O Si O O Si O O O O O Si O Si O O O O Si O Si Si O O O O Si O O O Si Si Si O O O Si Si Si Si O Si O O O O O O Si O O Si O O O O O O O O O Si O O Si O O Hf Hf O O O O Hf O Hf O O O O O O O Hf O O O O Hf Hf O O O Hf Hf O O Hf Hf O O O Hf O O O O O O O Hf Hf O Hf O O O O O O O O Hf O Hf O Hf Hf O O Hf O Hf O Hf O Hf Hf O O Ag O Ag Ag Ag O O Ag Ti Ag O Ti O O", "tags": "000101000001100001110101011000110100001110110110101011000011010011101011212221211122111211212222122122212211221122212211112211121211211221221111111111111111111", "positions_angstrom": [[4.517, 4.554, 6.374], [3.075, 4.313, 7.068], [4.161, 9.939, 6.391], [7.617, 7.494, 12.036], [8.043, 7.101, 6.457], [4.387, 0.696, 10.37], [4.951, 3.144, 5.718], [3.866, 0.668, 8.872], [1.1, 3.578, 8.734], [8.564, 9.489, 8.823], [5.426, 1.963, 6.735], [9.787, 9.877, 11.032], [10.146, 2.545, 13.303], [9.339, 2.092, 8.463], [1.422, 2.11, 6.627], [8.844, 5.83, 5.86], [1.598, 0.598, 7.208], [6.915, 6.079, 12.257], [4.833, 1.157, 11.855], [8.359, 7.578, 10.617], [9.036, 8.365, 6.519], [3.986, 4.883, 11.336], [6.899, 2.22, 7.3], [9.312, 5.279, 16.218], [2.257, 0.732, 8.686], [4.114, 6.414, 10.772], [9.349, 8.682, 10.014], [7.51, 6.721, 7.955], [4.508, 1.939, 8.089], [8.569, 0.456, 6.566], [0.856, 7.27, 12.299], [1.422, 7.732, 10.815], [5.689, 4.797, 7.481], [3.54, 4.534, 13.797], [2.621, 10.382, 6.172], [6.006, 6.187, 8.253], [9.541, 4.578, 6.576], [8.461, 1.982, 7.081], [4.6, 10.281, 12.729], [5.412, 6.247, 9.774], [2.625, 6.813, 10.206], [9.264, 9.726, 7.356], [3.241, 3.871, 12.369], [3.803, 4.86, 15.345], [1.624, 3.633, 7.181], [1.001, 1.387, 11.294], [0.765, 10.319, 11.555], [5.227, 0.574, 5.92], [6.622, 8.782, 12.032], [0.638, 4.596, 6.317], [1.651, 3.814, 12.099], [5.017, 7.252, 7.533], [1.883, 9.314, 10.935], [5.155, 8.738, 12.685], [9.304, 4.631, 8.21], [4.519, 5.859, 5.383], [5.155, 7.275, 5.906], [0.322, 10.137, 7.4], [6.929, 5.497, 18.949], [6.318, 1.764, 11.958], [6.736, 7.377, 5.522], [5.245, 4.296, 15.822], [4.384, 8.617, 5.485], [4.37, 9.854, 8.031], [0.21, 7.822, 9.695], [9.907, 3.423, 10.718], [0.408, 2.791, 11.893], [8.979, 3.137, 6.059], [4.323, 7.612, 11.85], [10.008, 3.449, 9.095], [3.837, 2.369, 12.312], [9.642, 5.907, 17.724], [3.152, 2.825, 21.966], [1.451, 7.131, 19.175], [8.395, 1.414, 21.481], [3.154, 1.453, 23.44], [1.404, 3.943, 21.664], [0.219, 0.681, 16.105], [-0.347, 2.828, 21.961], [6.593, 2.651, 19.847], [6.343, 4.051, 17.599], [3.6, 6.405, 15.711], [4.9, 1.414, 21.48], [3.149, 6.713, 23.411], [1.117, 8.317, 17.688], [-0.087, -0.026, 18.931], [8.258, 0.172, 17.49], [1.407, 9.2, 21.652], [5.09, 6.724, 19.311], [1.779, 5.271, 18.676], [6.652, 4.274, 23.484], [8.693, 7.844, 13.223], [3.148, 4.271, 23.486], [-0.345, 8.083, 21.932], [4.9, 5.421, 23.05], [8.4, 3.94, 21.669], [7.851, 2.74, 17.661], [3.158, 9.509, 23.47], [8.405, 0.158, 23.058], [8.224, 1.493, 19.17], [4.9, 3.941, 21.674], [-0.346, 4.273, 23.479], [6.655, 8.08, 21.936], [3.001, 3.824, 18.192], [-0.349, 6.713, 23.404], [4.898, 6.668, 21.458], [8.385, 8.162, 17.632], [10.02, 9.427, 17.223], [4.909, 9.198, 21.655], [1.404, 6.673, 21.454], [4.56, 5.034, 18.449], [3.173, 0.202, 19.186], [6.649, 1.455, 23.442], [-0.344, 9.511, 23.47], [-0.346, 1.454, 23.431], [8.427, 6.823, 19.178], [3.156, 8.081, 21.934], [6.649, 6.713, 23.413], [6.7, 9.347, 17.852], [3.29, 7.664, 19.761], [9.905, 6.179, 14.996], [2.722, 9.31, 15.381], [8.396, 6.669, 21.455], [6.659, 9.51, 23.475], [5.294, 7.729, 17.608], [-0.373, 7.69, 19.872], [-0.029, 8.824, 15.248], [1.404, 5.421, 23.043], [6.45, 0.167, 19.307], [6.649, 2.827, 21.967], [-0.44, 2.386, 19.856], [4.795, 1.34, 19.4], [8.402, 5.421, 23.045], [2.215, 1.456, 14.667], [6.737, 7.978, 19.749], [4.907, 0.159, 23.059], [1.408, 1.417, 21.479], [1.042, 2.555, 15.847], [8.404, 9.198, 21.653], [1.407, 0.159, 23.056], [4.777, 2.522, 17.77], [1.417, 1.107, 19.411], [4.308, 8.287, 15.862], [3.119, 2.714, 19.882], [2.631, 3.965, 16.13], [4.382, 1.312, 15.64], [7.7, 5.06, 16.244], [6.855, 5.445, 14.279], [6.547, 3.981, 11.837], [8.208, 1.925, 12.821], [1.561, 2.315, 17.77], [0.743, 9.989, 13.134], [8.324, 1.909, 15.602], [1.364, 10.296, 14.799], [-0.421, 4.212, 18.903], [5.275, 8.191, 14.194], [-0.19, 7.588, 13.878], [-0.448, 3.837, 16.058], [5.461, 9.975, 16.453]]}, "run_times": ["melt and quench of 2 cells with the learned potential PET-MAD, 64 runs (159 atoms): 2,038 to 5,096 s each on 4 vCPUs (AMD EPYC, Intel Xeon).", "r²SCAN relaxation, 122 runs (159 atoms): 91 to 1,051 s each on 16 vCPUs (AMD EPYC, Intel Xeon).", "HSE06 single point, 4 runs (159 atoms): 439 to 852 s each on 16 vCPUs (AMD EPYC, Intel Xeon)."]}